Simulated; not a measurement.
{"formula": "Ni7Pt4", "space_group": "P-1", "property": "magnetic moments under pressure", "method": {"name": "r²SCAN, from cells of slightly less and more volume with the shape and atoms relaxed, at 0 K", "program": "dft", "known_error": "In our tests of r²SCAN on three strongly magnetic metals, the net moment's fall with pressure was within 12% of the measured one in two of them, but three times too small in YFe₂, and in 29 crystals whose d ln m/d ln V was 1 or more, another meta-GGA found no magnetic order in half, and typically differed by a factor of two in the rest."}, "notes": ["The values leave out spin–orbit coupling.", "The remaining notes are on the crystal's structure and ground state.", "r²SCAN can give a metal moments that are too large, or that the real one lacks, and can choose the wrong order."], "structure": {"cell": {"a": 4.467, "b": 4.56, "c": 6.928, "alpha": 96.35, "beta": 89.9, "gamma": 99.5}, "sites": [["Ni", "1a", 0, 0, 0], ["Ni", "2i", 0.2709, 0.6313, 0.5441], ["Ni", "2i", 0.359, 0.1802, 0.7305], ["Ni", "2i", 0.4525, 0.7364, 0.9121], ["Pt", "2i", 0.0956, 0.5457, 0.1808], ["Pt", "2i", 0.1988, 0.0954, 0.364]], "relaxed_in": "r²SCAN", "starting_structure": "a calculated one from the Alexandria database"}, "values": {"log_moment_slope_with_log_volume": 0.85, "hydrostatic_bulk_modulus_GPa": 213}, "ground_state": {"method": "r²SCAN", "program": "dft", "energy_above_hull_meV_per_atom": 31, "magnetic_order": "ferromagnetic"}, "notes_on_the_results": {"notes": ["With 2% less and more volume (steps of 0.02 in ln V), and the shape and atoms relaxed, in the same magnetic order, the pressure changes by +4.47 and −4.03 GPa, which is a bulk modulus of 213 GPa. Each 1% of volume changes a by 0.34%, b by 0.31% and c by 0.36%, and the angles too.", "The integral of the spin density's size, which is 0.77 μB per atom, changes by −1.71% when squeezed and by +1.71% when stretched, so d ln m/d ln V is 0.85. The net moment changes by −0.103 and +0.104 μB per formula unit."]}, "run_times": {"this_property": ["r²SCAN relaxation in a fixed cell, 9 runs (11 atoms, 704 k-points, spin-polarised): from 1.8 min (2 steps) to 2.9 min (3 steps) on 16 vCPUs (AMD EPYC), summing to 21 min."]}}